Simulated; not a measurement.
{"material": "amorphous SiO₂/largely crystalline HfO₂ with an oxide layer of 75% Ta and 25% Ga", "family": "dipole layers between amorphous silica and largely crystalline hafnia", "design": {"dopant": "Ga", "codopant": "Ta", "share": 75}, "added_cations_1e14_per_cm2": {"Ga": 1.81, "Ta": 5.44}, "method": "Learned potentials made this structure. NEP89 quenched the two films, and PET-MAD relaxed them, and then, with every mass set to 25 u, melted the middle of the stack at 5000 K, held it at 3200 K for 4.5 ps, cooled it to 1400 K in 9 ps and then to 100 K, and relaxed it. r²SCAN at 500 eV (PAW, Γ point, dipole correction) then relaxed it for up to 12 steps, towards 0.12 eV/Å. Atoms tagged 0 stayed where the potentials put them, and those tagged 2 moved as one body. The undoped stacks' and crystalline oxides' values were calculated beforehand in the DFT code, with the same PAW files. A threshold shift is the vacuum step of a blank, which is the same stack with a layer of HfO₂, less this stack's.", "check_against_measurements": "This method missed its check: for six elements, differences between mean shifts were 0.32 V off, where 0.25 was allowed and predicting no change gives 0.44. That supports a large change's direction, and not its size. The other quantities are unchecked. No measured shift was compared for Ga.", "limits": "There is no silicon channel, gate metal or fixed charge, and the layer was put at the interface by hand. The potentials have no explicit long-range electrostatics. PET-MAD's energies favour large dipoles more than r²SCAN's do, so it probably exaggerates differences between layers. The slab's free faces can set its gap. The melt's height is fixed by an assumed volume for each oxide, which the added thickness mostly repeats.", "note": "This is one small glass. Its step scatters from glass to glass by 0.6 to 1.2 V, depending on the layer, so only the mean of many is a prediction. A state's shares are as the DFT code divides it among the atoms, and another division would give other shares.", "zero_of_the_shifts": "The blank only adds HfO₂ to HfO₂, which should shift nothing, yet its vacuum step lies 0.26 ± 0.05 V from that of the stack with no layer, for an unknown cause. So the zero of these shifts is unsure by about that much, and those from the blank were mostly more negative than the measured ones. This layer's mean shift is negative from the blank and positive from the stack with no layer, so the calculation doesn't show which way it moves a threshold.", "threshold_shift_of_all_cells_V": {"mean": -0.124, "standard_error": 0.075, "cells": 127, "mean_from_the_stack_with_no_layer": 0.145}, "r2SCAN": {"vacuum_step_hafnia_less_silica_eV": -1.413, "slab_gap_eV": 3.886, "highest_filled_state_shares": {"O": 0.96, "Si": 0.02, "Hf": 0.01, "Ta": 0.01, "Ga": 0.0}, "lowest_empty_state_shares": {"O": 0.37, "Si": 0.0, "Hf": 0.13, "Ta": 0.5, "Ga": 0.0}, "threshold_shift_V": 0.447, "largest_force_left_eV_per_angstrom": 0.114, "dopants": {"Ga": {"effective_coordination_number": 3.74, "oxygen_bond_angstrom": 1.853, "share_of_its_oxygens_on_Si": 0.22, "share_of_its_oxygens_on_Hf": 0.78}, "Ta": {"effective_coordination_number": 5.24, "oxygen_bond_angstrom": 1.95, "share_of_its_oxygens_on_Si": 0.27, "share_of_its_oxygens_on_Hf": 0.58}}, "Si_O_Si_bridges": 43, "oxygens_on_one_Si": 10, "O_O_bonds": 0}, "HSE06_on_that_structure": {"vacuum_step_hafnia_less_silica_eV": -1.508, "slab_gap_eV": 5.044}, "structure_from_the_learned_potentials": {"cell_angstrom": [10.5, 10.5, 29.0], "elements": "O Si Si Si O O O Si O O O O O O O Si O O Si Si O O Si O O Si O O Si O Si O Si O Si O O O Si O O O O O Si Si O O O Si O O O O Si O O Si O O O O O Si O Si O Si Si Si O O O O Hf O O O Hf Hf O Hf O Hf Hf O O Hf O O O O Hf O O O O Hf Hf O O O Hf O O Hf O O O O Hf O Hf Hf O O Hf Hf Hf O O O O O O O O O Hf O O Hf Hf Hf Hf O O O O Hf O O O O O O Ta Ga O Ta O O O O O O Ta Ta Ga Ta O Ta O O O O O O O O", "tags": "00010101100101010011101101110001011110000001000010010101011110101100010112121211111222221212111212222222112122211212121121221211112122121122211111111111111111111111111111", "positions_angstrom": [[7.743, 0.365, 5.378], [9.655, 6.299, 7.997], [7.18, 1.645, 6.253], [8.458, 6.935, 10.829], [1.966, 5.513, 5.58], [2.674, 3.992, 9.52], [10.245, 7.582, 7.212], [2.78, 9.449, 10.078], [2.032, 0.244, 10.663], [6.762, 8.245, 5.184], [7.498, 1.3, 7.831], [9.967, 0.251, 10.423], [8.402, 5.485, 7.346], [5.921, 9.21, 12.345], [0.429, 5.288, 7.918], [8.392, 0.646, 14.223], [3.124, 0.401, 6.605], [3.268, 7.054, 7.342], [1.538, 8.104, 12.387], [5.484, 5.829, 10.823], [5.867, 1.332, 11.4], [9.973, 4.476, 5.627], [5.103, 2.766, 11.702], [4.821, 6.575, 12.114], [5.882, 6.712, 7.171], [9.983, 5.813, 13.142], [8.774, 8.445, 11.317], [6.968, 10.022, 9.959], [1.796, 0.036, 7.474], [5.55, 1.588, 6.054], [4.544, 6.226, 7.929], [5.382, 6.943, 14.809], [3.195, 3.532, 8.021], [8.95, 5.867, 11.928], [2.344, 3.347, 10.992], [0.88, 5.388, 15.643], [2.336, 4.198, 12.384], [1.057, 1.199, 8.369], [6.973, 10.341, 8.38], [4.412, 6.795, 5.044], [4.245, 4.676, 7.547], [9.366, 8.758, 5.192], [4.045, 2.17, 8.13], [5.566, 4.186, 10.942], [7.913, 9.271, 5.773], [8.308, 4.665, 5.949], [7.144, 5.593, 5.145], [2.264, 9.379, 8.52], [8.753, 9.881, 15.182], [2.872, 6.86, 5.765], [5.365, 10.351, 8.022], [2.25, 8.147, 10.918], [7.734, 9.245, 7.422], [4.349, 9.698, 10.401], [6.051, 6.814, 5.559], [0.937, 2.528, 10.745], [7.751, 3.126, 5.923], [9.582, 9.797, 11.707], [0.451, 9.305, 12.46], [4.497, 9.533, 14.63], [0.014, 4.351, 13.462], [1.903, 3.441, 7.009], [4.641, 6.321, 9.526], [0.908, 4.65, 6.486], [3.613, 2.367, 11.247], [5.753, 10.231, 11.06], [0.64, 10.018, 6.503], [0.274, 8.526, 6.012], [4.538, 0.976, 7.172], [0.815, 1.086, 10.012], [1.712, 7.989, 5.374], [8.663, 0.186, 12.695], [5.869, 0.649, 20.355], [2.204, 5.84, 22.134], [2.192, 4.074, 18.834], [10.177, 2.344, 21.928], [1.515, 2.734, 15.234], [2.205, 9.34, 22.137], [5.009, 2.62, 19.785], [4.916, 5.843, 19.606], [3.283, 2.278, 18.642], [9.789, 5.789, 19.847], [3.104, 7.963, 16.717], [3.67, 9.339, 23.535], [6.335, 0.596, 22.433], [7.45, 2.347, 22.135], [4.922, 5.845, 21.951], [6.335, 7.594, 22.433], [0.893, 2.538, 18.204], [4.965, 0.593, 23.907], [9.12, 4.162, 16.468], [7.78, 4.096, 23.952], [10.101, 9.323, 19.82], [3.614, 4.277, 20.184], [2.871, 0.316, 16.654], [7.447, 9.346, 22.138], [8.828, 2.133, 17.916], [3.67, 2.338, 23.535], [8.927, 2.344, 23.516], [10.219, 7.594, 23.882], [7.779, 0.597, 23.95], [10.176, 5.843, 21.928], [3.669, 5.839, 23.533], [4.922, 9.344, 21.952], [0.707, 5.595, 18.413], [10.252, 2.424, 16.288], [2.522, 7.588, 23.951], [0.996, 9.276, 15.182], [2.522, 4.089, 23.951], [4.966, 7.59, 23.908], [1.09, 0.589, 22.416], [5.764, 6.831, 17.766], [1.971, 7.322, 18.374], [1.09, 4.089, 22.413], [1.153, 9.313, 18.385], [2.522, 0.589, 23.956], [7.554, 3.814, 17.934], [8.927, 5.843, 23.515], [4.896, 5.536, 16.364], [0.798, 4.012, 20.34], [10.22, 4.091, 23.884], [0.83, 7.527, 20.218], [10.218, 0.594, 23.883], [4.966, 4.093, 23.909], [6.136, 7.508, 20.263], [4.923, 2.346, 21.952], [3.358, 10.343, 19.318], [6.356, 9.53, 18.443], [4.896, 9.215, 19.864], [3.615, 7.58, 19.614], [2.205, 2.338, 22.137], [7.495, 7.793, 18.253], [1.09, 7.59, 22.413], [8.926, 9.344, 23.515], [9.912, 2.297, 19.765], [7.449, 5.844, 22.136], [3.26, 5.618, 17.937], [8.769, 3.979, 19.728], [7.78, 7.594, 23.95], [6.335, 4.095, 22.434], [10.175, 9.344, 21.928], [5.453, 4.402, 18.118], [0.86, 0.68, 20.119], [0.229, 0.546, 16.93], [3.459, 4.866, 15.118], [0.317, 7.523, 16.965], [9.679, 6.049, 16.3], [6.264, 2.815, 14.618], [5.199, 3.15, 13.261], [9.996, 9.28, 16.453], [0.798, 6.726, 12.765], [8.483, 7.7, 16.475], [6.42, 2.102, 18.386], [9.293, 6.729, 9.478], [6.889, 1.161, 14.517], [6.918, 6.556, 10.597], [1.817, 4.292, 14.309], [2.016, 0.706, 18.339], [7.319, 0.574, 18.948], [4.831, 8.004, 13.412], [8.928, 9.523, 18.127], [2.858, 9.322, 15.531], [2.81, 8.212, 13.464], [8.833, 7.644, 19.856], [9.362, 1.846, 14.675], [8.417, 5.829, 18.114], [6.185, 4.18, 20.369], [8.776, 0.585, 20.11], [6.386, 4.079, 15.884], [9.236, 6.378, 14.483]]}, "structure_after_r2SCAN": {"cell_angstrom": [10.5, 10.5, 29.0], "elements": "O Si Si Si O O O Si O O O O O O O Si O O Si Si O O Si O O Si O O Si O Si O Si O Si O O O Si O O O O O Si Si O O O Si O O O O Si O O Si O O O O O Si O Si O Si Si Si O O O O Hf O O O Hf Hf O Hf O Hf Hf O O Hf O O O O Hf O O O O Hf Hf O O O Hf O O Hf O O O O Hf O Hf Hf O O Hf Hf Hf O O O O O O O O O Hf O O Hf Hf Hf Hf O O O O Hf O O O O O O Ta Ga O Ta O O O O O O Ta Ta Ga Ta O Ta O O O O O O O O", "tags": "00010101100101010011101101110001011110000001000010010101011110101100010112121211111222221212111212222222112122211212121121221211112122121122211111111111111111111111111111", "positions_angstrom": [[7.743, 0.365, 5.378], [9.655, 6.299, 7.997], [7.18, 1.645, 6.253], [8.452, 6.93, 10.806], [1.966, 5.513, 5.58], [2.658, 4.006, 9.49], [10.245, 7.582, 7.212], [2.799, 9.464, 10.063], [2.054, 0.258, 10.656], [6.762, 8.245, 5.184], [7.498, 1.3, 7.831], [9.99, 0.2, 10.337], [8.402, 5.485, 7.346], [6.064, 9.239, 12.259], [0.429, 5.288, 7.918], [8.467, 0.826, 14.061], [3.124, 0.401, 6.605], [3.268, 7.054, 7.342], [1.564, 8.108, 12.329], [5.47, 5.855, 10.803], [5.854, 1.383, 11.348], [9.973, 4.476, 5.627], [5.065, 2.8, 11.665], [4.817, 6.619, 12.083], [5.882, 6.712, 7.171], [10.016, 5.828, 13.074], [8.73, 8.441, 11.31], [7.0, 10.056, 9.95], [1.796, 0.036, 7.474], [5.55, 1.588, 6.054], [4.544, 6.226, 7.929], [5.539, 7.209, 14.706], [3.195, 3.532, 8.021], [8.974, 5.836, 11.866], [2.318, 3.367, 10.946], [1.025, 5.674, 15.435], [2.342, 4.324, 12.252], [1.057, 1.199, 8.369], [6.973, 10.341, 8.38], [4.412, 6.795, 5.044], [4.245, 4.676, 7.547], [9.366, 8.758, 5.192], [4.045, 2.17, 8.13], [5.534, 4.212, 10.906], [7.913, 9.271, 5.773], [8.308, 4.665, 5.949], [7.144, 5.593, 5.145], [2.264, 9.379, 8.52], [8.809, 10.083, 15.044], [2.872, 6.86, 5.765], [5.365, 10.351, 8.022], [2.274, 8.147, 10.867], [7.734, 9.245, 7.422], [4.365, 9.711, 10.425], [6.051, 6.814, 5.559], [0.924, 2.524, 10.73], [7.751, 3.126, 5.923], [9.576, 9.785, 11.633], [0.435, 9.271, 12.38], [4.509, 9.807, 14.282], [0.054, 4.382, 13.448], [1.903, 3.441, 7.009], [4.625, 6.356, 9.518], [0.908, 4.65, 6.486], [3.576, 2.382, 11.233], [5.782, 10.282, 11.025], [0.64, 10.018, 6.503], [0.274, 8.526, 6.012], [4.538, 0.976, 7.172], [0.824, 1.079, 10.0], [1.712, 7.989, 5.374], [8.697, 0.275, 12.561], [6.014, 0.942, 20.089], [2.346, 6.135, 21.866], [2.31, 4.36, 18.576], [10.319, 2.64, 21.659], [1.684, 2.981, 15.149], [2.347, 9.636, 21.868], [5.121, 2.908, 19.512], [5.04, 6.135, 19.368], [3.384, 2.581, 18.381], [9.915, 6.06, 19.603], [3.232, 8.295, 16.489], [3.812, 9.634, 23.266], [6.477, 0.892, 22.164], [7.592, 2.643, 21.867], [5.064, 6.141, 21.682], [6.477, 7.889, 22.164], [0.99, 2.833, 17.963], [5.107, 0.888, 23.639], [9.267, 4.408, 16.317], [7.922, 4.392, 23.683], [10.238, 9.61, 19.574], [3.731, 4.566, 19.926], [2.997, 0.625, 16.397], [7.589, 9.641, 21.869], [8.908, 2.358, 17.686], [3.812, 2.634, 23.266], [9.069, 2.64, 23.247], [10.361, 7.89, 23.614], [7.921, 0.892, 23.682], [10.318, 6.139, 21.659], [3.811, 6.135, 23.264], [5.064, 9.64, 21.683], [0.779, 5.879, 18.113], [10.355, 2.68, 16.047], [2.664, 7.884, 23.682], [1.08, 9.645, 14.946], [2.664, 4.385, 23.682], [5.108, 7.886, 23.639], [1.232, 0.885, 22.147], [5.893, 7.072, 17.56], [2.108, 7.613, 18.127], [1.232, 4.385, 22.144], [1.285, 9.597, 18.153], [2.664, 0.884, 23.687], [7.668, 4.074, 17.729], [9.069, 6.139, 23.246], [5.022, 5.763, 16.177], [0.931, 4.329, 20.074], [10.362, 4.386, 23.615], [0.97, 7.794, 19.951], [10.36, 0.889, 23.614], [5.108, 4.388, 23.64], [6.282, 7.809, 19.998], [5.065, 2.642, 21.683], [3.493, 10.645, 19.042], [6.48, 9.819, 18.18], [5.016, 9.528, 19.598], [3.753, 7.875, 19.362], [2.347, 2.633, 21.868], [7.603, 8.072, 18.055], [1.232, 7.886, 22.144], [9.068, 9.639, 23.247], [10.038, 2.565, 19.526], [7.591, 6.14, 21.867], [3.368, 5.914, 17.688], [8.913, 4.236, 19.489], [7.922, 7.889, 23.681], [6.477, 4.39, 22.165], [10.317, 9.639, 21.659], [5.525, 4.627, 17.888], [0.999, 0.971, 19.865], [0.357, 0.827, 16.752], [3.607, 5.113, 14.913], [0.489, 7.827, 16.696], [9.813, 6.305, 16.174], [6.339, 3.012, 14.497], [5.138, 3.186, 13.224], [10.131, 9.547, 16.254], [0.854, 6.706, 12.678], [8.65, 7.941, 16.309], [6.52, 2.37, 18.119], [9.304, 6.76, 9.465], [6.985, 1.372, 14.371], [6.919, 6.541, 10.57], [1.934, 4.521, 14.181], [2.127, 1.009, 18.063], [7.481, 0.863, 18.657], [4.883, 8.13, 13.28], [9.04, 9.81, 17.913], [2.94, 9.617, 15.278], [2.827, 8.262, 13.398], [8.981, 7.927, 19.616], [9.471, 2.013, 14.465], [8.506, 6.093, 17.923], [6.33, 4.464, 20.086], [8.905, 0.864, 19.88], [6.546, 4.337, 15.676], [9.279, 6.496, 14.366]]}, "run_times": ["melt and quench of 2 cells with the learned potential PET-MAD, 64 runs (170 atoms): 2,412 to 5,219 s each on 4 vCPUs (AMD EPYC, Intel Xeon).", "r²SCAN relaxation, 128 runs (170 atoms): 120 to 754 s each on 16 vCPUs (AMD EPYC, Intel Xeon).", "HSE06 single point, 4 runs (170 atoms): 473 to 785 s each on 16 vCPUs (AMD EPYC, Intel Xeon)."]}